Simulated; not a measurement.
{"formula": "TbOI", "space_group": "P4/nmm", "property": "refractive index and optical absorption", "method": {"name": "r²SCAN+rVV10 by independent particles, moved to HSE06's gap, without excitons, local fields, phonons or spin–orbit coupling", "program": "our DFT code", "known_error": "We have no test with 4f electrons held in the core, and in our tests on 54 other crystals with direct gaps over 1.2 eV, it missed the refractive index measured below the gap by 3% on average."}, "notes": ["Local fields would lower the index and the absorption most for light polarised perpendicular to its layers. In our tests on four layered semiconductors, that index less the one within the layers was 0.2 to 0.6 too high, so a large birefringence may be half the real one, and a small one many times too small or of the wrong sign. If p, d or f levels of I form a band edge, spin–orbit coupling mixes them, which can brighten a weak or forbidden transition, though not one that parity forbids, and can shrink the spread between polarisations. The 4f electrons of Tb are held in the core, so every transition from or to them is missing, and the real crystal can absorb light below these onsets.", "The remaining notes are on the crystal's structure and ground state.", "Tb is calculated as trivalent, with its 4f electrons held in the core, so their moment and levels are left out. Its PAW file is pslibrary's, regenerated with an added f projector that was set by agreement with VASP.", "Tb's filled 4f level can really lie above the anions' bands, and narrow the gap greatly.", "The gap in r²SCAN+rVV10 is usually too narrow, unless a real 4f level lies inside it.", "With spin–orbit coupling a gap in r²SCAN+rVV10 is usually too narrow, so it needn't be nearer the real one than the gap without.", "The ground state's values with spin–orbit coupling are our DFT code's without it, plus the changes that VASP finds in r²SCAN, since our DFT code can't add it with our PAW files that hold 4f electrons in the core."], "caution": "Some of these results are doubtful; see the notes after them.", "structure": {"origin_choice": 2, "cell": {"a": 3.93, "c": 9.19}, "sites": [["Tb", "2c", 0.25, 0.25, 0.1198], ["O", "2a", 0.75, 0.25, 0], ["I", "2c", 0.25, 0.25, 0.6755]], "relaxed_in": "r²SCAN+rVV10", "starting_structure": "a calculated one, made by putting other elements into a structure from the Materials Project or the Crystallography Open Database and relaxing it with the learned potential PET-OMat"}, "values": {"refractive_index_at_long_wavelengths": 2.13, "electronic_permittivity": 4.55, "refractive_index_at_589_nm": 2.19, "refractive_index_at_589_nm_by_polarisation": {"across c": 2.24, "along c": 2.1}, "birefringence_at_long_wavelengths": 0.12, "birefringence_at_589_nm": 0.135, "abbe_number": 27, "onset_of_direct_absorption_at_1_per_μm_eV": 5.16, "onset_above_band_gap_eV": 0.66, "onset_of_direct_absorption_at_10_per_μm_eV": 5.33, "direct_absorption_at_589_nm_per_μm": 0, "efficiency_of_an_ideal_solar_cell_0.5_μm_thick_by_direct_absorption_percent": 0.0}, "ground_state": {"method": "r²SCAN+rVV10", "program": "our DFT code", "energy_above_hull_meV_per_atom": 0, "magnetic_order_without_4f_moments": "none"}, "notes_on_the_results": {"notes": ["Every transition is moved up by 0.56 eV, which makes the least direct gap 4.68 eV, as in HSE06. The band gap in HSE06 is 4.50 eV, and without phonons nothing is absorbed between the two.", "The transition across r²SCAN+rVV10's least direct gap, at Γ, is forbidden or nearly so: its Kane energy 2|p|²/m is under 0.01 eV. The first transition at that point whose mean Kane energy is 1 eV or more lies 0.50 eV higher.", "Direct absorption that is under 1 per μm, but can still matter in a thick piece, begins at the least direct gap of 4.68 eV.", "Some polarisation reaches 1 per μm at 5.15 eV, and at 5.30 eV all of them do, a spread of 0.15 eV. By axis, it is first reached at 5.15 eV across c and 5.30 eV along c.", "Up to 12 eV, the mean ε₂, smoothed by 0.1 eV, has 5 peaks, of which the lowest in energy and the most prominent are 6.1 at 6.2 eV, 9.4 at 7.1 eV, 8.9 at 7.9 eV and 6.0 at 9.7 eV.", "Spin–orbit coupling, which is left out, narrows the least direct gap by an estimated 0.34 eV, and may move the onsets by as much.", "The onsets share the error of HSE06's gap. In our tests on crystals other than halides to which it gave 4 to 6 eV, HSE06 missed 14 measured band gaps by 0.4 eV on average, nearly always too narrow, and 28 edges of absorption by as much, either way.", "The remaining notes are on the crystal's structure and ground state.", "The ground state's band edges weren't searched for again with spin–orbit coupling, so its gap with that may be too wide."]}, "run_times": {"this_property": ["Our DFT code, HSE06 single point with band energies (6 atoms, 36 k-points, bands at 5 k-points): 29 s on 16 vCPUs (Intel Xeon).", "Our DFT code, r²SCAN+rVV10 single point with independent-particle optics (6 atoms, 147 k-points, 71 bands, k·p interpolation between the k-points): 48 s on 4 vCPUs (Intel Xeon).", "Our DFT code, r²SCAN+rVV10 single point with independent-particle optics (6 atoms, 147 k-points, 1 k-point for the optics, 24 empty bands): 22 s on 4 vCPUs (Intel Xeon).", "Together these used 12 vCPU-minutes."]}}